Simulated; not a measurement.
{"formula": "NaAlVF6", "space_group": "P-31c", "property": "magnetic ground state among collinear orders", "method": {"name": "r²SCAN+U (U = 1 eV on V)", "program": "dft", "known_error": "On oxides and halides with a U in our tests, it told rightly whether a magnet has a net moment or is an antiferromagnet in 158 of 184, missed measured ordered moments by 0.3 μB on average, and gave an order to 10 of 11 that really have none. Its competing phases and elements may have used any of our builds. Put on one zero, their energies agreed within 0.13 meV per atom in nine of ten, but about one magnetic run in fifty ended in another state."}, "notes": ["The moments are spins alone, and a site's is that within a sphere whose radius is about 0.4 of its atom's shortest bond.", "In our tests on five chlorides and bromides, the gap in r²SCAN with a U was up to 1.5 eV too narrow. We have tested no fluoride, whose gap may be several eV too narrow."], "caution": "Some of these results are doubtful; see the notes after them.", "structure": {"cell": {"a": 5.201, "c": 9.402}, "sites": [["Na", "2b", 0, 0, 0], ["Al", "2c", "1/3", "2/3", 0.25], ["V", "2d", "2/3", "1/3", 0.25], ["F", "12i", 0.0393, 0.3811, 0.1426]], "relaxed_in": "r²SCAN+U (U = 1 eV on V)", "starting_structure": "a calculated one from the Alexandria database"}, "values": {"magnetic_order": "antiferromagnetic", "kind_of_order_is_decided_in_this_method": false, "net_moment_μB_per_formula_unit": 0.0, "site_moments_μB": {"V": [2.28, -2.28]}, "list_of_orders": [{"order": "the ground state's order (spins opposed in 2/3 of the V–V pairs at 5.20 Å and 2/3 at 5.58 Å)", "energy_meV_per_magnetic_atom": -0.4}, {"order": "spins opposed in 2/3 of the V–V pairs at 5.20 Å and half at 5.58 Å", "energy_meV_per_magnetic_atom": -0.4}, {"order": "spins opposed in 2/3 of the V–V pairs at 5.20 Å and 1/3 at 5.58 Å", "energy_meV_per_magnetic_atom": -0.3}, {"order": "spins opposed in none of the V–V pairs at 5.20 Å and all at 5.58 Å", "energy_meV_per_magnetic_atom": -0.1}, {"order": "parallel spins", "energy_meV_per_magnetic_atom": 0}]}, "ground_state": {"method": "r²SCAN+U", "program": "dft", "energy_above_hull_meV_per_atom": 16}, "notes_on_the_results": {"notes": ["By their coarse meshes of k-points, the list's energies can be several meV off.", "The lowest orders that were compared lie within 1 meV per magnetic atom of each other, so in this method the crystal would order only below about 10 K, if at all, unless other pairs of spins couple more strongly.", "The magnetic order is undecided, since the lowest states are too close to rank with confidence. One of them has a net moment of 3.0 μB per formula unit, and the values are for another. Spins are opposed in 2/3 of the V–V pairs at 5.20 Å and in 2/3 at 5.58 Å. The spins form alternating (110) layers, 2.6 Å apart.", "This is the lowest state found from seven collinear starts. The list's distances and energies, per V, are from rougher runs with fewer k-points, on the structure relaxed from parallel spins. With the full k-points, and relaxed only where that promised a gain, this state lies 0.4 meV per V below parallel spins. Relaxing this order promised next to no gain, so its structure is the one to which the parallel start relaxed. The gap depends on the order: in r²SCAN+U and on the same k-points, another state, with a net moment of 3.0 μB per formula unit, has a gap that is 0.14 eV narrower. The list leaves out further states, from −0.1 up."]}}